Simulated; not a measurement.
{"formula": "Ca2RhNbO6", "space_group": "P2_1/c", "property": "electronic permittivity and Born charges", "method": {"name": "HSE06 perturbation theory, with the ions held, on the structure from r²SCAN", "program": "dft", "known_error": "In our tests of HSE06 on 19 crystals without moments, the electronic permittivity was typically 2% from the measured one, and at worst 35% too low."}, "notes": ["The indices and the reflectance, at normal incidence, hold well below the gap and above the vibrations, and the polarisability is by Clausius and Mossotti's relation. A single permittivity is a mean over directions, and the single index and the reflectance follow from the mean electronic permittivity. The principal indices are listed lowest first, and the birefringence is their spread.", "Tensors have x along a and y in the plane of a and b, and a Born tensor is that of the atom at its site's listed position, with a row for each direction of the field. An element's sites are numbered in the structure's order.", "The structure's stability wasn't tested in HSE06.", "The remaining notes are on the crystal's structure and ground state.", "In our tests on compounds of Rh, Ir, Pd, Pt or Au with oxygen or a halogen, the gap in r²SCAN was typically 30 to 50% narrower than HSE06's, which may itself be too wide."], "caution": "Some of these results are doubtful; see the notes after them.", "values": {"electronic_permittivity": 5.38, "refractive_index": 2.32, "principal_refractive_indices": [2.3, 2.317, 2.34], "birefringence": 0.039, "reflectance_below_the_gap": 0.158, "electronic_polarisability_Å3_per_formula_unit": 16.6, "electronic_permittivity_tensor": [[5.32, 0, 0.04], [0, 5.47, 0], [0.04, 0, 5.34]], "born_charges_e": [{"site": "Ca", "mean": 2.48, "tensor": [[2.5, 0.12, 0.02], [0.22, 2.48, -0.03], [-0.04, 0.03, 2.45]]}, {"site": "Rh", "mean": 2.97, "tensor": [[2.9, 0.08, 0], [0.01, 3.04, 0.05], [0.11, 0.03, 2.99]]}, {"site": "Nb", "mean": 8.03, "tensor": [[7.98, 0.9, 1.23], [-0.74, 8.1, 0.01], [-0.99, -0.39, 8.01]]}, {"site": "O1", "mean": -2.64, "tensor": [[-3.33, 1.41, -0.33], [1.8, -3.04, 0.17], [-0.04, -0.01, -1.55]]}, {"site": "O2", "mean": -2.68, "tensor": [[-2.91, -1.79, -0.35], [-1.49, -3.56, -0.43], [0.03, -0.18, -1.57]]}, {"site": "O3", "mean": -2.66, "tensor": [[-1.71, -0.02, 0.04], [0.11, -1.45, 0.05], [0.5, 0.26, -4.83]]}]}, "structure": {"cell": {"a": 5.419, "b": 5.578, "c": 9.404, "beta": 124.6}, "sites": [["Ca", "4e", 0.2341, 0.0534, 0.7476], ["Rh", "2a", 0, 0, 0], ["Nb", "2d", 0.5, 0, 0.5], ["O", "4e", 0.1598, 0.2, 0.455], ["O", "4e", 0.2523, 0.7093, 0.4504], ["O", "4e", 0.3456, 0.0276, 0.253]], "relaxed_in": "r²SCAN", "starting_structure": "a calculated one from the Alexandria database"}, "ground_state": {"method": "r²SCAN", "program": "dft", "energy_above_hull_meV_per_atom": 0, "magnetic_order": "none"}, "notes_on_the_results": {"notes": ["Where the gap without exact exchange is narrow or closed, as it is here, HSE06's electronic permittivity can be far off."]}, "run_times": {"this_property": ["HSE06 single point (20 atoms, 36 k-points): 18 s on 16 vCPUs (Intel Xeon).", "HSE06 DFPT permittivity and Born charges with their ground state (20 atoms, 36 k-points, further k-points of its own for the field's response): 3.5 min on 16 vCPUs (Intel Xeon).", "Together these used 61 vCPU-minutes."]}}